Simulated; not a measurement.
{"formula": "CsAsCl4", "space_group": "P2_1", "property": "spin–orbit splittings at the band edges", "method": {"name": "r²SCAN with spin–orbit coupling", "program": "dft", "known_error": "In our tests on 11 semiconductors with no atom heavier than tellurium, r²SCAN's split-off energies were typically 5% under the measured ones (in Carrier and Wei, arXiv:cond-mat/0403409), while its gaps are usually too narrow, and its spin splittings have had only one test against measurement (Sakano et al., arXiv:1205.3005)."}, "notes": ["The bands, and so the gap, were made self-consistent with spin–orbit coupling, with no atom moved.", "Coordinates of k are in the reciprocal axes of the conventional cell.", "The remaining notes are on the crystal's structure and ground state.", "The gap of a halide in r²SCAN+rVV10 is typically 25 to 35% too narrow, by our tests."], "caution": "The crystal's structure or ground state is in some doubt; see the notes after the results.", "values": {"r²SCAN_gap_without_the_coupling_eV": 3.05, "r²SCAN_gap_with_the_coupling_eV": 3.04, "valence_top_at": "near k = (0.33, 0.5, 0.17)", "conduction_bottom_at": "near k = (0, 0.49, 0.5)", "valence_spin_splitting_meV": 0, "conduction_spin_splitting_meV": 1}, "structure": {"cell": {"a": 7.389, "b": 5.496, "c": 9.466, "beta": 99.87}, "sites": [["Cs", "2a", 0.047, 0, 0.2732], ["As", "2a", 0.5125, 0.9863, 0.7865], ["Cl", "2a", 0.1943, 0.9989, 0.6429], ["Cl", "2a", 0.1788, 0.4974, 0.0748], ["Cl", "2a", 0.3706, 0.4995, 0.4117], ["Cl", "2a", 0.4934, 0.5836, 0.8132]], "relaxed_in": "r²SCAN+rVV10", "starting_structure": "a calculated one from the Open Quantum Materials Database"}, "ground_state": {"method": "r²SCAN+rVV10", "program": "dft", "energy_above_hull_meV_per_atom": 58, "magnetic_order": "none"}, "notes_on_the_results": {"notes": ["Without the coupling, neither edge is a threefold level that lies clear of the other bands, so no split-off energy is given.", "Spins at the valence edge: the band's two branches lie within 1 meV of each other. The edge lies 0.167 Å⁻¹ from the zone-boundary point k = (0.5, 0.5, 0), where time reversal makes them meet, and 5.3 meV higher than the band there. That is more than the splitting, so the edge has been moved by something else, and no linear coefficient describes it. Close to that point the band's branches part by 2αk, with α of 0.08 eV Å along [0 1 0] and next to nothing across it, which doesn't count as the edge's.", "Spins at the conduction edge: the band's two branches lie within 1 meV of each other. At the zone-boundary point k = (0, 0.5, 0.5) the level is fourfold, or nearly, so no one linear coefficient describes it. In the directions that were tried, a step of 0.004 Å⁻¹ parts the two levels nearest the gap as an α of up to 0.09 eV Å would, which doesn't count.", "The remaining notes are on the crystal's structure and ground state.", "The crystal's relaxation moved far from the starting structure."]}, "run_times": {"this_property": ["r²SCAN single point, 2 runs (12 atoms): 22 s (32 k-points) and 39 s (100 k-points) on 4 vCPUs (Intel Xeon).", "r²SCAN single point with band energies (12 atoms, 32 k-points, bands at 86 k-points): 25 s on 16 vCPUs (Intel Xeon).", "r²SCAN single point with band energies, 3 runs (12 atoms, 32 k-points): from 28 s (bands at 16 k-points) to 32 s (bands at 26 k-points) on 4 vCPUs (Intel Xeon), summing to 91 s.", "r²SCAN+SOC single point with band energies (12 atoms, 32 k-points, with a search for the band edges over many further k-points): 1.7 min on 16 vCPUs (Intel Xeon).", "Together these used 45 vCPU-minutes."]}}